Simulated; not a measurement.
{"formula": "Rh2TiTe3", "space_group": "P2_1/m", "property": "relaxed structure and formation energy", "method": {"name": "r²SCAN+rVV10", "program": "dft", "known_error": "On layered crystals in our tests, it missed measured formation enthalpies by 0.08 eV per atom and volumes by 1.9% on average. Its competing phases and elements may have used any of our builds. Put on one zero, their energies agreed within 0.13 meV per atom in nine of ten, but about one magnetic run in fifty ended in another state."}, "notes": ["The values with spin–orbit coupling rest on a further run, with no atom moved. All the others leave it out.", "The hull is built from a list of measured and predicted phases of these elements, in the same method. Most of those were relaxed by a learned potential and then loosely by DFT, which in a few left the potential's cell as it was.", "In our tests the cohesive energies of 22 transition metals missed by 0.4 eV per atom on average, and a compound carries its elements' errors in proportion.", "The states at the Fermi level are averaged over about 0.1 eV.", "A label such as Rh1 counts that element's sites, in the structure's order.", "The formation energy is relative to fcc Rh, ω-Ti (lower in r²SCAN+rVV10 than its usual form) and trigonal Te.", "Our list of phases has no other structure of this formula, so none was compared."], "structure": {"cell": {"a": 7.301, "b": 4.033, "c": 10.049, "beta": 104.4}, "sites": [["Rh", "2e", 0.0457, 0.25, 0.426], ["Rh", "2e", 0.5888, 0.25, 0.0856], ["Ti", "2e", 0.1712, 0.25, 0.7064], ["Te", "2e", 0.5524, 0.25, 0.814], ["Te", "2e", 0.7228, 0.25, 0.5049], ["Te", "2e", 0.9583, 0.25, 0.1538]], "relaxed_in": "r²SCAN+rVV10", "before_relaxation": {"source": "a calculated one from the Alexandria database", "space_group": "P2_1/m", "cell": {"a": 7.568, "b": 4.032, "c": 10.064, "beta": 103.93}, "sites": [["Rh", "2e", 0.0478, 0.25, 0.426], ["Rh", "2e", 0.595, 0.25, 0.0859], ["Ti", "2e", 0.1753, 0.25, 0.7066], ["Te", "2e", 0.5449, 0.25, 0.8118], ["Te", "2e", 0.7261, 0.25, 0.5024], ["Te", "2e", 0.9544, 0.25, 0.1531]]}}, "values": {"formation_energy_eV_per_atom": -0.517, "energy_above_hull_meV_per_atom": 128, "cohesive_energy_eV_per_atom": 4.53, "band_gap_eV": 0.0, "states_at_fermi_level_per_eV_per_atom": 0.61, "unenhanced_sommerfeld_coefficient_mJ_per_K2_per_mol_of_atoms": 1.43, "density_g_per_cm3": 7.38, "volume_Å3_per_atom": 23.88, "magnetic_order": "none", "formation_energy_with_spin_orbit_eV_per_atom": -0.51, "band_gap_with_spin_orbit_eV": 0.0, "states_at_fermi_level_with_spin_orbit_per_eV_per_atom": 0.6, "dimensions_of_bonding": 2, "is_polar": false, "nearest_neighbours_Å": {"Rh–Te": 2.58, "Rh–Ti": 2.7}, "neighbours": {"Rh1": "4 Te (2 at 2.61, 1 at 2.65 and 1 at 2.67 Å), 2 Rh at 2.69 Å and 3 Ti (2 at 2.70 and 1 at 2.74 Å) [RhTe₄ tetrahedron, angles 101 to 119°]", "Rh2": "4 Te (2 at 2.58, 1 at 2.61 and 1 at 2.68 Å), 2 Rh at 2.76 Å and 2 Ti at 3.11 Å [RhTe₄ tetrahedron, angles 96 to 117°]", "Ti": "5 Rh (2 at 2.70, 1 at 2.74 and 2 at 3.11 Å) and 5 Te (1 at 2.72, 2 at 2.76 and 2 at 3.16 Å) [1 more Te at 3.40 Å]", "Te1": "3 Rh (2 at 2.58 and 1 at 2.68 Å) and 1 Ti at 2.72 Å", "Te2": "3 Rh (2 at 2.61 and 1 at 2.67 Å) and 2 Ti at 3.16 Å", "Te3": "2 Rh at 2.61 and 2.65 Å and 2 Ti at 2.76 Å"}, "lowest_mixture_of_other_formulas": [{"formula": "RhTe2", "space_group": "C2/m", "share_of_atoms": 0.531, "formation_energy_eV_per_atom": -0.479, "structure_is_by_analogy": true}, {"formula": "Ti3Rh5", "space_group": "Pbam", "share_of_atoms": 0.25, "formation_energy_eV_per_atom": -0.833, "structure_is_from": "the Materials Project"}, {"formula": "TiTe2", "space_group": "P-3m1", "share_of_atoms": 0.219, "formation_energy_eV_per_atom": -0.83, "structure_is_from": "the Materials Project"}], "energy_above_that_mixture_meV_per_atom": 128}, "notes_on_the_results": {"notes": ["DFT reaches this structure both by itself and after a learned potential has taken the relaxation's first steps. No distortion of lower symmetry was looked for, except any that an order of spins or orbitals brings, so the crystal may be unstable against one.", "Through its 4 Te, Rh1 shares edges with 2 Rh and 3 Ti, and corners with 3 Rh (Rh–Te–Rh 101 to 104°) and 2 Ti. Through its 4 Te, Rh2 shares edges with 2 Rh and 2 Ti, and corners with 3 Rh (Rh–Te–Rh 103 to 104°) and 1 Ti. Through its 5 Te, Ti shares edges with 5 Rh and 2 Ti, and corners with 3 Rh.", "The strongest bonds, judged by their lengths, form layers, and the shortest contact between those is Te–Te at 3.62 Å.", "The RhTe₂ in the mixture lies 24 meV per atom below a measured form, which is in space group Pa-3 (COD 4124648).", "No lower state came from starting with parallel or opposed spins."]}, "run_times": {"relaxation_and_ground_state": ["The learned potential PET-MAD, first guess at the structure, which DFT may not use (12 atoms): 19 s on 4 vCPUs (Intel Xeon).", "r²SCAN+rVV10 single point, 2 runs (12 atoms, 30 k-points, spin-polarised): 42 to 50 s each on 4 vCPUs (Intel Xeon).", "r²SCAN+rVV10 single point, 11 runs (light settings): from 4 s (12 atoms, 120 k-points) to 58 s (24 atoms, 60 k-points, spin-polarised) on 16 vCPUs, summing to 4.8 min.", "r²SCAN+rVV10 relaxation, 4 runs (12 atoms): from 11 s (60 k-points, 5 steps) to 37 s (320 k-points, 5 steps) on 16 vCPUs (Intel Xeon), summing to 1.7 min.", "r²SCAN+rVV10 single point with band energies (12 atoms, 150 k-points, bands at 234 k-points): 26 s on 16 vCPUs (Intel Xeon).", "r²SCAN+rVV10 single point with density of states (12 atoms, 72 k-points, 576-point k-mesh for the density of states): 15 s on 16 vCPUs (Intel Xeon).", "r²SCAN+rVV10+SOC single point with density of states (12 atoms, 72 k-points, 576-point k-mesh for the density of states): 68 s on 16 vCPUs (Intel Xeon).", "Together these used 2.4 vCPU-hours."]}}